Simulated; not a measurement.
{"formula": "AgCrS2", "space_group": "R3m", "property": "pair of antisites", "of": {"defect": "Ag and Cr on each other's sites", "ends_as": "another defect, in which an exchanged atom lies far from the site that it was given", "charge": 0}, "method": {"name": "r²SCAN supercell, relaxed in a fixed cell", "program": "dft", "known_error": "It wasn't checked against measurement; in our tests larger cells changed it by up to 0.52 eV, and may change it by more where the two atoms aren't neighbours or leave their sites."}, "notes": ["Two nearby atoms of unlike elements, from among Ag and Cr, were exchanged in an antiferromagnetic supercell of 72 atoms that repeats every 10.6 Å, and all atoms were relaxed in the fixed cell.", "Only the neutral defect was calculated, though in a crystal with a gap a charged one may cost less.", "The remaining notes are on the crystal's structure and ground state.", "A real form can lie above another if it is made at high pressure or temperature. DFT can also misrank two forms, as r²SCAN puts rutile above anatase, and hcp Co above bcc.", "r²SCAN can choose the wrong magnetic order, or give one to a crystal that really has none."], "caution": "The crystal's structure or ground state is in some doubt; see the notes after the results.", "structure": {"cell": {"a": 3.529, "c": 20.387}, "sites": [["Ag", "3a", 0, 0, 0], ["Cr", "3a", 0, 0, 0.1537], ["S", "3a", 0, 0, 0.4206], ["S", "3a", 0, 0, 0.8816]], "relaxed_in": "r²SCAN", "starting_structure": "a measured one from the Crystallography Open Database"}, "values": {"energy_to_exchange_two_nearby_atoms_eV": 2.64}, "ground_state": {"method": "r²SCAN", "program": "dft", "energy_above_hull_meV_per_atom": 13, "magnetic_order": "antiferromagnetic"}, "notes_on_the_results": {"notes": ["The pair is Ag–Cr (3.13 Å), whose exchange takes 2.64 eV.", "The exchanged Ag ends 1.6 Å from the site that it was given, so the energy is that of what the swap turns into, and not of a plain pair of antisites. The distances that shorten by 0.4 Å or more, to under 3.6 Å, are 3 Cr–S from 2.71 to 2.30 Å, 1 Ag–Ag from 4.19 to 2.89 Å, 3 Ag–Ag from 3.53 to 3.08 Å and 2 Ag–Ag from 4.19 to 3.44 Å. In all, 3 Ag move by 0.7 to 1.6 Å.", "The exchanged atoms' moments: Cr +3.0 μB, against +2.8 on its own site. Each is counted in a sphere whose size follows the atom's shortest bond, so part of a change can come from that. The crystal's gap in r²SCAN is 1.44 eV, and the swap leaves 2.0 empty states in it, about 0.8 eV above the valence band. Its filled levels lie up to about 0.1 eV above the valence band.", "The swap is set against the supercell relaxed without it, which lies 0.11 eV under the undistorted crystal. One S lies 7.4 Å away, about as far as the supercell reaches, yet its bond to one Ag, which is 6.5 Å from the defect, goes from 2.71 to 2.93 Å. So the distortion may be that of the defect and its copies together, and a lone one's may differ. A learned potential (PET-OMat) finds the crystal itself ready to distort, as DFT does, so DFT started from the undistorted crystal. Other minima weren't looked for, and one may be lower.", "The remaining notes are on the crystal's structure and ground state.", "The crystal lies 13 meV per atom above another structure of this formula, one built by analogy with a form of AuCrS₂, in space group R-3m.", "Without a U, the gap in r²SCAN of a compound with moments on an open d shell can be several times too narrow."]}, "run_times": {"this_property": ["The learned potential PET-OMat, relaxations of a supercell with an antisite pair (72 atoms, 1 defect position): 43 s on 16 vCPUs (Intel Xeon).", "r²SCAN relaxation in a fixed cell, 2 runs (72 atoms, 6 k-points, spin-polarised): 2.3 min (16 steps) and 3.7 min (15 steps) on 16 vCPUs.", "r²SCAN single point, 5 runs (72 atoms, spin-polarised): from 25 s (6 k-points) to 1.7 min (18 k-points) on 16 vCPUs, summing to 5.1 min.", "r²SCAN single point, 2 runs (8 atoms, spin-polarised): 11 s (54 k-points) and 18 s (162 k-points) on 4 vCPUs (Intel Xeon).", "Together these used 3.2 vCPU-hours.", "Its runs, timed or not, include those on the perfect crystal."]}}